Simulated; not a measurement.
{"formula": "MgV8O20", "space_group": "Pm", "property": "magnetic ground state among collinear orders", "method": {"name": "r²SCAN+U+rVV10 (U = 1 eV on V)", "program": "dft", "known_error": "On oxides and halides with a U in our tests, it told rightly whether a magnet has a net moment or is an antiferromagnet in 158 of 184, missed measured ordered moments by 0.3 μB on average, and gave an order to 10 of 11 that really have none. Its competing phases and elements may have used one too. Put on one zero, their energies agreed within 0.13 meV per atom in nine of ten, but about one magnetic run in fifty ended in another state."}, "notes": ["The moments are spins alone, and a site's is that within a sphere whose radius is about 0.4 of its atom's shortest bond.", "A label such as V1 counts that element's sites, in the structure's order.", "The polarisation is averaged over about 0.1 eV.", "A U can give moments to a compound with one d electron that really has none, as it does the metal SrVO₃, and VO₂, whose ions really pair."], "caution": "Some of these results are doubtful; see the notes after them.", "structure": {"cell": {"a": 9.811, "b": 3.564, "c": 10.162, "beta": 89.81}, "sites": [["Mg", "1a", -0.0003, 0, 0.0032], ["V", "1a", 0.0807, 0, 0.3972], ["V", "1a", 0.272, 0, 0.7559], ["V", "1a", 0.5815, 0, 0.6663], ["V", "1a", 0.7776, 0, 0.2873], ["V", "1b", 0.0189, 0.5, 0.7592], ["V", "1b", 0.2131, 0.5, 0.1915], ["V", "1b", 0.5223, 0.5, 0.2603], ["V", "1b", 0.7178, 0.5, 0.8741], ["O", "1a", 0.0733, 0, 0.8171], ["O", "1a", 0.1445, 0, 0.5403], ["O", "1a", 0.2166, 0, 0.2552], ["O", "1a", 0.3526, 0, 0.8894], ["O", "1a", 0.4058, 0, 0.6348], ["O", "1a", 0.5857, 0, 0.2395], ["O", "1a", 0.6537, 0, 0.5278], ["O", "1a", 0.716, 0, 0.8148], ["O", "1a", 0.872, 0, 0.1551], ["O", "1a", 0.9005, 0, 0.4138], ["O", "1b", 0.0867, 0.5, 0.3418], ["O", "1b", 0.1113, 0.5, 0.0584], ["O", "1b", 0.2198, 0.5, 0.7297], ["O", "1b", 0.3925, 0.5, 0.1448], ["O", "1b", 0.441, 0.5, 0.3945], ["O", "1b", 0.5867, 0.5, 0.7277], ["O", "1b", 0.6436, 0.5, 0.0118], ["O", "1b", 0.7287, 0.5, 0.3062], ["O", "1b", 0.8964, 0.5, 0.9117], ["O", "1b", 0.9158, 0.5, 0.6401]], "relaxed_in": "r²SCAN+U+rVV10 (U = 1 eV on V)", "starting_structure": "a calculated one from the Materials Project"}, "values": {"magnetic_order": "ferromagnetic", "kind_of_order_is_decided_in_this_method": false, "net_moment_μB_per_formula_unit": 2.0, "magnetisation_T": 0.066, "site_moments_μB": {"V1": 0.06, "V4": 0.05, "V5": 0.62, "V6": 0.65, "V7": 0.13, "V8": 0.07, "O12": -0.05, "O14": -0.08, "O20": -0.1}, "spin_polarisation_at_fermi_level_percent": 100, "whole_band_gap_of_the_insulating_spin_eV": 2.38, "list_of_orders": [{"order": "parallel spins", "energy_meV_per_magnetic_atom": 0}, {"order": "spins opposed in half of the V5–V5 pairs at 3.56 Å, none of the V6–V6 pairs at 3.56 Å, half of the V5–V6 pairs at 4.79 Å and half at 9.03 Å", "energy_meV_per_magnetic_atom": 0.3}, {"order": "spins opposed in none of the V5–V5 pairs at 3.56 Å, none of the V6–V6 pairs at 3.56 Å, all of the V5–V6 pairs at 4.79 Å and all at 9.03 Å", "energy_meV_per_magnetic_atom": 0.5}, {"order": "spins opposed in all of the V5–V5 pairs at 3.56 Å, all of the V6–V6 pairs at 3.56 Å, all of the V5–V6 pairs at 4.79 Å and none at 9.03 Å", "energy_meV_per_magnetic_atom": 4.6}]}, "ground_state": {"method": "r²SCAN+U+rVV10", "program": "dft", "energy_above_hull_meV_per_atom": 48}, "notes_on_the_results": {"notes": ["By their coarse meshes of k-points, the list's energies can be several meV off.", "The magnetic order is undecided, since the lowest states are too close to rank with confidence. One of them has a net moment of 1.0 μB per formula unit, and the values are for another. The pairs that O bridges at over 140° are V–O–V at 3.56 Å (140°).", "No state is clearly lower than this one, of those found from 26 collinear starts. The list's distances and energies, per magnetic atom, are from rougher runs with fewer k-points, on the structure relaxed from parallel spins. With the two compared states relaxed and with the full k-points, the best other state lies 2.0 meV per magnetic atom lower. That is so slight that parallel spins are shown by convention. The list leaves out further states, from +0.7 up. The atoms that count as magnetic here are 1/4 of the V.", "The electrons with a U may settle in several states, and this is the lowest that a search found in this cell.", "The ground state's Fermi level lies about 0.6 eV above a gap of about 1.5 eV, with 2 electrons between them for every 29 atoms. It is a half-metal, with its gap in the minority spin.", "The crystal comes out as a metal with its U, which suits insulators: a U favours moments, and an order of charges or orbitals that would open a gap can be missed."]}}